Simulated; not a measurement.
{"formula": "ScCo2Si4", "space_group": "Pnma", "property": "optical response and colour of a metal", "method": {"name": "r²SCAN", "program": "dft", "known_error": "In our tests on 21 metals, its reflectance near 633 nm missed the measured one by 4 percentage points in the median, but by 19 to 28 in copper, TiN and AuAl₂, and in an earlier test by 38 in VN."}, "notes": ["The spectrum is that of independent particles, without local fields or spin–orbit coupling. The free electrons' damping isn't calculated, but taken as 0.1 eV. The transitions between bands are smeared by 0.1 eV, and their lifetimes, which would smooth peaks and dips, are left out.", "A reflectance is a flat surface's at normal incidence, and the colour is that of its mirror reflection in daylight. They and ε are means over polarisations. The film is free-standing and has that mean ε, and the sunlight is AM1.5G. The sphere is far smaller than the wavelength, and a value for a range is a mean over photon energy.", "The lowest plasmon is taken as the first energy at which ε₁ rises through zero with an ε₂ under 2, or under 5 if that zero is sharp. The strongest peak of energy loss can lie far higher. Over 8 eV ε₁ often grazes zero, so the plasmon can be many eV wide, and another zero could have counted. Its energy hasn't been tested against measurement.", "The remaining notes are on the crystal's structure and ground state.", "r²SCAN puts the magnetic metals Cr, Fe and Co too low in energy beside many of their compounds, so one that has been made can seem unstable, most of all where that element is among its competing phases."], "structure": {"cell": {"a": 15.551, "b": 3.8, "c": 6.135}, "sites": [["Sc", "4c", 0.1416, 0.25, 0.0026], ["Co", "4c", 0.2131, 0.25, 0.4734], ["Co", "4c", 0.4657, 0.25, 0.2492], ["Si", "4c", 0.065, 0.25, 0.5316], ["Si", "4c", 0.3001, 0.25, 0.7734], ["Si", "4c", 0.3184, 0.25, 0.1807], ["Si", "4c", 0.4705, 0.25, 0.6276]], "relaxed_in": "r²SCAN", "starting_structure": "a calculated one from the Alexandria database"}, "values": {"unscreened_plasma_energy_of_free_electrons_eV": 3.26, "least_unscreened_plasma_energy_over_polarisations_eV": 1.73, "polarisation_of_plasmon_and_onset": "along b", "lowest_plasmon_eV": 19.91, "interband_onset_eV": null, "reflectance_percent": {"450 nm": 49, "550 nm": 49, "633 nm": 49, "650 nm": 48}, "permittivity_at_633_nm": {"ε1": 13, "ε2": 20}, "interband_ε2": {"0.5 eV": 34, "0.75 eV": 24, "1 eV": 17, "1.25 eV": 14, "1.5 eV": 16, "2 eV": 20, "3 eV": 17, "5 eV": 12}, "colour_CIELAB": {"L*": 76, "a*": -1, "b*": 0, "C*": 1}, "sunlight_absorbed_by_an_opaque_piece_percent": 50, "daylight_through_a_10_nm_film_percent": 21, "width_of_hyperbolic_range_eV": 0.0, "absorption_of_a_small_sphere_in_water_um2_per_um3": {"400 to 700 nm": 10, "700 to 1350 nm": 5.3}, "mean_interband_ε2_from_800_to_2500_nm": 20}, "ground_state": {"method": "r²SCAN", "program": "dft", "energy_above_hull_meV_per_atom": 27, "magnetic_order": "none"}, "notes_on_the_results": {"notes": ["The free electrons' plasma energy is 3.26 eV (1.7 along a, 4.9 along b and 2.3 along c). The plasmon is given for light polarised along b, where the crystal conducts best. That polarisation's ε₁ first rises through zero at 1.08 eV, but with an ε₂ of 10 that is too damped to count as a plasmon. The lowest zero that is sharp, or has little loss, is the plasmon at 19.91 eV.", "Up to 8 eV, the mean ε₂ of the transitions between bands has a local peak of 21 at 2.3 eV. For light polarised along b, the ε₂ of the transitions between bands is already over 1 at 0.3 eV, the lowest energy that is looked at, so no onset is given. A clear window, in which it stays under 1 just above the plasmon, is looked for only where the plasmon lies under 5 eV.", "At 633 nm, depending on the polarisation, it reflects 50% along a, 45% along b and 51% along c, a contrast of 5 points by the unrounded values.", "Between 0.5 and 5 eV, a small sphere of it in water absorbs with its most prominent peak at 1.04 eV, where its cross-section for each volume is 6.5 μm² per μm³ and ε is −2.1 + 9.5i for the polarisation that absorbs most. By 5 eV that cross-section has risen further, to 37. The sphere's plasmon needs ε₁ near −3.5 and a small ε₂.", "From 0.39 eV to 1.07 eV, ε₁ is negative for one polarisation and positive for another, and that is the widest of several such stretches. But to count as hyperbolic it has to be larger in size than ε₂ in both, and no such range is 0.05 eV wide. Within that stretch it comes nearest at 0.97 eV, where ε is 14 + 19i along a, −7.4 + 8.9i along b and −0.32 + 27i along c."]}, "run_times": {"this_property": ["r²SCAN single point with independent-particle optics (28 atoms, 160 k-points, 80-point k-mesh for the optics, 298 bands, k·p interpolation between the k-points): 75 s on 16 vCPUs (AMD EPYC)."]}}